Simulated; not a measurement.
{"formula": "YCu2P2", "space_group": "P-3m1", "property": "plasma frequency and Fermi velocity", "method": {"name": "r²SCAN", "program": "The DFT code and BoltzTraP2 26.3.1", "known_error": "In our tests on 28 metals, its plasma frequencies missed the measured ones by 13% in the median and were mostly too high, most of all in the magnets Fe and FeSn, at 1.7 and 2.6 times the measured."}, "notes": ["BoltzTraP2 interpolated the bands from 294 irreducible k-points. The sums over the Fermi surface are at 300 K, without spin–orbit coupling. The plasma frequency is Drude's, unscreened. All electrons are taken to have one mean free path λ, which isn't calculated. Correlations that make electrons heavier are left out."], "values": {"plasma_frequency_eV": 4.77, "rms_fermi_velocity_1e5_m_per_s": 5.68, "resistivity_times_mean_free_path_1e-16_ohm_m2": 12.8, "lowest_plasma_frequency_eV": 4.61, "highest_plasma_frequency_eV": 4.85, "resistivity_times_mean_free_path_along_best_axis_1e-16_ohm_m2": 12.6, "resistivity_times_mean_free_path_along_worst_axis_1e-16_ohm_m2": 12.9}, "structure": {"cell": {"a": 3.893, "c": 6.408}, "sites": [["Y", "1a", 0, 0, 0], ["Cu", "2d", "1/3", "2/3", 0.3645], ["P", "2d", "1/3", "2/3", 0.7333]], "relaxed_in": "r²SCAN", "starting_structure": "a calculated one from the Alexandria database"}, "ground_state": {"method": "r²SCAN", "program": "dft", "energy_above_hull_meV_per_atom": 0, "magnetic_order": "none"}, "notes_on_the_results": {"notes": ["The plasma frequency is 4.85 eV in the ab plane and 4.61 along c, with a root mean square of 4.77. On their own k-mesh, these sums have 0.45 states per eV and atom at the Fermi level.", "The resistivity times λ is 12.9 × 10⁻¹⁶ Ω m² in the ab plane and 12.6 along c, with a harmonic mean of 12.8."]}, "run_times": {"this_property": ["r²SCAN single point with band energies, 3 runs (5 atoms, 600 k-points): from 11 s (bands at 119 k-points) to 14 s (bands at 320 k-points) on 4 vCPUs (AMD EPYC), summing to 37 s.", "BoltzTraP2, band interpolation and Boltzmann transport, 2 runs (5 atoms, 5 bands): 8 s (119 irreducible k-points) and 8 s (294 irreducible k-points) on 4 vCPUs (Intel Xeon).", "Together these used 3.5 vCPU-minutes."]}}